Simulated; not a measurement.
{"formula": "V2WSi6", "space_group": "C222", "property": "magnetic moments under pressure", "method": {"name": "r²SCAN, from cells of slightly less and more volume with the shape and atoms relaxed, at 0 K", "program": "dft", "known_error": "In our tests of r²SCAN on three strongly magnetic metals, the net moment's fall with pressure was within 12% of the measured one in two of them, but three times too small in YFe₂, and in 29 crystals whose d ln m/d ln V was 1 or more, another meta-GGA found no magnetic order in half, and typically differed by a factor of two in the rest."}, "notes": ["The values leave out spin–orbit coupling."], "caution": "The crystal's structure or ground state is in some doubt; see the notes after the results.", "values": {"log_moment_slope_with_log_volume": 21.3, "hydrostatic_bulk_modulus_GPa": 199}, "structure": {"cell": {"a": 4.579, "b": 7.903, "c": 6.371}, "sites": [["V", "4k", 0.25, 0.25, 0.6677], ["W", "2a", 0, 0, 0], ["Si", "4g", 0, 0.3362, 0], ["Si", "8l", 0.239, 0.4173, 0.3381]], "relaxed_in": "r²SCAN", "starting_structure": "a calculated one, made by putting other elements into a structure from the Materials Project or the Crystallography Open Database and relaxing it with the learned potential PET-OMat"}, "ground_state": {"method": "r²SCAN", "program": "dft", "energy_above_hull_meV_per_atom": 11, "magnetic_order": "antiferromagnetic", "kind_of_order_is_decided_in_this_method": false}, "notes_on_the_results": {"notes": ["With 2% less and more volume (steps of 0.02 in ln V), and the shape and atoms relaxed, in the same magnetic order, the pressure changes by +4.16 and −3.80 GPa, which is a bulk modulus of 199 GPa. Each 1% of volume changes a by 0.36%, b by 0.36% and c by 0.28%.", "The integral of the spin density's size, which is 0.07 μB per atom, changes by −50.08% when squeezed and by +35.10% when stretched, so d ln m/d ln V is 21.29.", "The remaining notes are on the crystal's structure and ground state.", "The magnetic order is undecided, since the lowest states are too close to rank with confidence. Only some starts reach its moments, and DFT often gives such a metal moments that the real one lacks, so this one's may not be real."]}, "run_times": {"this_property": ["r²SCAN relaxation in a fixed cell, 6 runs (18 atoms, 400 k-points, spin-polarised): from 38 s (1 step) to 92 s (4 steps) on 16 vCPUs (AMD EPYC), summing to 6.8 min."]}}